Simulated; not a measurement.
{"formula": "Cs2Pt3PaO12", "space_group": "R-3m", "property": "relaxed structure and formation energy", "method": {"name": "r²SCAN", "program": "dft", "known_error": "On compounds of Pa to Cm in our tests, with or without rVV10, it missed over 50 measured formation enthalpies by 0.07 to 0.08 eV per atom and 147 volumes by 2.2% on average. Its competing phases and elements may have used any of our builds. Put on one zero, their energies agreed within 0.13 meV per atom in nine of ten, but about one magnetic run in fifty ended in another state."}, "notes": ["A learned potential took the relaxation's first steps, and DFT finished it. No distortion of lower symmetry was looked for, except any that an order of spins or orbitals brings, so the crystal may be unstable against one.", "The values with spin–orbit coupling rest on a further run, with no atom moved and the spins started along c. All the others leave it out. With Pa to Cm we haven't tested the coupling's effect on the formation energy against measurement, and it can differ much between functionals and between programs.", "The hull is built from a list of measured and predicted phases of these elements, in the same method. Most of those were relaxed by a learned potential and then loosely by DFT, which in a few left the potential's cell as it was.", "In our tests the cohesive energies of 22 transition metals missed by 0.4 eV per atom on average, and a compound carries its elements' errors in proportion.", "In our tests the cohesive energies of Th to Cm missed by up to 1 eV per atom.", "The states at the Fermi level are averaged over about 0.1 eV.", "A label such as O1 counts that element's sites, in the structure's order.", "The formation energy is relative to bcc Cs, fcc Pt, tetragonal Pa and O₂ molecules.", "Our list of phases has no other structure of this formula, so none was compared.", "Few compounds of Pa have been made, so a missing competing phase is likelier than usual.", "Protactinium has no stable isotope, so this crystal is radioactive.", "Without a U, r²SCAN can turn an insulating oxide or halide with moments into a metal.", "The magnetic orders were compared without spin–orbit coupling, which is strong on Pt, and can change which is lowest.", "r²SCAN can give a metal moments that are too large, or that the real one lacks, and can choose the wrong order."], "caution": "Some of these results are doubtful; see the notes after them.", "structure": {"cell": {"a": 7.21, "c": 19.156}, "sites": [["Cs", "6c", 0, 0, 0.3822], ["Pt", "9d", 0.5, 0, 0.5], ["Pa", "3a", 0, 0, 0], ["O", "18h", 0.1358, 0.8642, 0.9331], ["O", "18h", 0.1359, 0.8641, 0.1844]], "relaxed_in": "r²SCAN", "before_relaxation": {"source": "a calculated one from the Alexandria database", "space_group": "R-3m", "cell": {"a": 7.302, "c": 19.32}, "sites": [["Cs", "6c", 0, 0, 0.3817], ["Pt", "9d", 0.5, 0, 0.5], ["Pa", "3a", 0, 0, 0], ["O", "18h", 0.1353, 0.8647, 0.9338], ["O", "18h", 0.1361, 0.8639, 0.1843]]}}, "values": {"formation_energy_eV_per_atom": -1.312, "energy_above_hull_meV_per_atom": 85, "cohesive_energy_eV_per_atom": 4.58, "band_gap_eV": 0.0, "states_at_fermi_level_per_eV_per_atom": 0.41, "unenhanced_sommerfeld_coefficient_mJ_per_K2_per_mol_of_atoms": 0.96, "density_g_per_cm3": 7.36, "volume_Å3_per_atom": 15.97, "magnetic_order": "ferromagnetic", "kind_of_order_is_decided_in_this_method": false, "net_moment_μB_per_formula_unit": 3.66, "formation_energy_with_spin_orbit_eV_per_atom": -1.349, "band_gap_with_spin_orbit_eV": 0.0, "states_at_fermi_level_with_spin_orbit_per_eV_per_atom": 0.46, "dimensions_of_bonding": 3, "is_polar": false, "nearest_neighbours_Å": {"Pt–O": 1.95, "Pa–O": 2.13, "Cs–O": 3.12}, "neighbours": {"Cs": "15 O at 3.12 to 3.64 Å [3 more O at 4.15 Å]", "Pt": "6 O at 1.95 Å [PtO₆ octahedron, angles 82 to 98°]", "Pa": "6 O at 2.13 Å [PaO₆ octahedron]", "O1": "1 Pt at 1.95 Å, 1 Pa at 2.13 Å and 3 Cs (1 at 3.32 and 2 at 3.64 Å)", "O2": "2 Pt at 1.95 Å (135° apart) and 2 Cs at 3.12 and 3.58 Å"}, "shortest_distances_of_other_pairs_Å": {"Pt–Pt": 3.61, "Pt–Pa": 3.81}, "lowest_mixture_of_other_formulas": [{"formula": "PtO2", "space_group": "Pnnm", "share_of_atoms": 0.321, "formation_energy_eV_per_atom": -0.625, "structure_is_from": "the Materials Project"}, {"formula": "CsPaO3", "space_group": "Fd-3m", "share_of_atoms": 0.278, "formation_energy_eV_per_atom": -3.303, "structure_is_from": "our own calculations"}, {"formula": "Cs2Pt3O8", "space_group": "C2/m", "share_of_atoms": 0.258, "formation_energy_eV_per_atom": -0.885, "structure_is_from": "Alexandria"}, {"formula": "Cs(O2)4", "space_group": "Immm", "share_of_atoms": 0.143, "formation_energy_eV_per_atom": -0.352, "structure_is_by_analogy": true}], "energy_above_that_mixture_meV_per_atom": 85}, "notes_on_the_results": {"notes": ["Through its 6 O, Pt shares corners with 4 Pt (Pt–O–Pt 135°) and 2 Pa. Through its 6 O, Pa shares corners with 6 Pt. That count leaves out Cs.", "The magnetic order is undecided, since the lowest states are too close to rank with confidence."]}, "run_times": {"relaxation_and_ground_state": ["The learned potential PET-MAD, first guess at the structure, which DFT may not use (18 atoms): 12 s on 4 vCPUs (AMD EPYC).", "r²SCAN single point, 3 runs (18 atoms): from 13 s (4×4×4 k-mesh, light settings) to 29 s (50 k-points, spin-polarised) on 4 vCPUs (Intel Xeon), summing to 65 s.", "r²SCAN single point, 8 runs (spin-polarised): from 22 s (18 atoms, 7×7×7 k-mesh) to 3.1 min (36 atoms, 32 k-points, light settings) on 16 vCPUs (Intel Xeon), summing to 11 min.", "r²SCAN relaxation, 2 runs (spin-polarised): 19 s (18 atoms, 162 k-points, 6 steps) and 2.8 min (36 atoms, 75 k-points, 7 steps) on 16 vCPUs (Intel Xeon).", "r²SCAN single point with band energies, 3 runs (18 atoms, 432 k-points, spin-polarised): from 22 s (bands at 13 k-points) to 56 s (bands at 101 k-points) on 16 vCPUs (Intel Xeon), summing to 1.8 min.", "r²SCAN single point with density of states (18 atoms, 4×4×4 k-mesh, 8×8×8 k-mesh for the density of states, spin-polarised): 21 s on 16 vCPUs (Intel Xeon).", "r²SCAN+SOC single point with density of states (18 atoms, 4×4×4 k-mesh, 8×8×8 k-mesh for the density of states): 63 s on 16 vCPUs (Intel Xeon).", "Together these used 4.7 vCPU-hours."]}}